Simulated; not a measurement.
{"formula": "Ca3GeSi2O9", "space_group": "P-1", "property": "effective masses", "method": {"name": "r²SCAN without spin–orbit coupling or phonons, as the bare bands' conductivity masses, averaged over each edge's carriers at 300 K", "program": "The DFT code and BoltzTraP2 26.3.1", "known_error": "We have no test on bands as narrow as its holes', whose masses depend strongly on the functional, and whose real carriers often hop as small polarons, while in our tests the electrons' masses of 12 semiconductors were 8% off HSE06's."}, "notes": ["A carrier's mass is the harmonic mean over directions.", "The distance to the next band is the least at one k-point, among the states within 0.1 eV of the edge.", "Coordinates of k are in the reciprocal axes of the conventional cell.", "The remaining notes are on the crystal's structure and ground state.", "The gap in r²SCAN is typically 20 to 30% too narrow, by our tests."], "values": {"electron_mass_mₑ": 0.52, "electron_masses_by_direction_mₑ": {"at 25° from [1−1−1]": 0.51, "across that direction": 0.53}, "electron_density_of_states_mass_mₑ": 0.51, "effective_density_of_conduction_states_at_300_K_per_cm3": 9.2e+18, "conduction_bottom_at": "Γ", "distance_to_the_next_conduction_band_eV": 1.57, "hole_mass_mₑ": 7.9, "hole_masses_by_direction_mₑ": {"at 8° from the normal to the ab plane": 4.9, "at 3° from b": 11, "at 8° from a": 12}, "hole_density_of_states_mass_mₑ": 8.2, "effective_density_of_valence_states_at_300_K_per_cm3": 5.9e+20, "valence_top_at": "zone-boundary point k = (0.5, 0.5, −0.5)", "distance_to_the_next_valence_band_eV": 0.0}, "structure": {"cell": {"a": 7.141, "b": 7.398, "c": 7.987, "alpha": 103.35, "beta": 95.09, "gamma": 90.45}, "sites": [["Ca", "2i", 0.0323, 0.2564, 0.0067], ["Ca", "2i", 0.2659, 0.9206, 0.7099], ["Ca", "2i", 0.2668, 0.4319, 0.7074], ["Ge", "2i", 0.2279, 0.109, 0.3183], ["Si", "2i", 0.2265, 0.5522, 0.3191], ["Si", "2i", 0.4436, 0.7722, 0.1017], ["O", "2i", 0.0228, 0.0333, 0.1874], ["O", "2i", 0.0334, 0.5671, 0.2013], ["O", "2i", 0.238, 0.1259, 0.5347], ["O", "2i", 0.2305, 0.6358, 0.5229], ["O", "2i", 0.2738, 0.3306, 0.2801], ["O", "2i", 0.2989, 0.7237, 0.9304], ["O", "2i", 0.3323, 0.2362, 0.9064], ["O", "2i", 0.4024, 0.6383, 0.2368], ["O", "2i", 0.4158, 0.9874, 0.2156]], "relaxed_in": "r²SCAN", "starting_structure": "a calculated one from the Materials Project"}, "ground_state": {"method": "r²SCAN", "program": "dft", "energy_above_hull_meV_per_atom": 10, "magnetic_order": "none"}, "run_times": {"this_property": ["r²SCAN single point with band energies, 6 runs (30 atoms, 24 k-points): from 11 s (bands at 1 k-point) to 45 s (bands at 320 k-points) on 16 vCPUs (AMD EPYC), summing to 3.1 min.", "BoltzTraP2, band interpolation and Boltzmann transport (30 atoms, 10 bands, 597 irreducible k-points): 7 s on 4 vCPUs (Intel Xeon).", "Together these used 50 vCPU-minutes."]}}